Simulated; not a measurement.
{"formula": "Si", "space_group": "P6/mmm", "property": "relaxed structure and formation energy", "method": {"name": "r²SCAN", "program": "dft", "known_error": "On elements in our tests, it missed measured volumes by 1.5% on average. Its competing phases and elements may have used any of our builds. Put on one zero, their energies agreed within 0.13 meV per atom in nine of ten, but about one magnetic run in fifty ended in another state."}, "notes": ["A learned potential took the relaxation's first steps, and DFT finished it. No distortion of lower symmetry was looked for, except any that an order of spins or orbitals brings, so the crystal may be unstable against one.", "The hull is built from a list of measured and predicted phases of these elements, in the same method. Most of those were relaxed by a learned potential and then loosely by DFT, which in a few left the potential's cell as it was.", "A label such as Si1 counts that element's sites, in the structure's order.", "The formation energy is relative to diamond Si.", "The gap in r²SCAN is typically 20 to 30% too narrow, by our tests."], "values": {"formation_energy_eV_per_atom": 0.111, "energy_above_hull_meV_per_atom": 111, "cohesive_energy_eV_per_atom": 4.56, "band_gap_eV": 1.21, "gap_is_direct": false, "least_direct_gap_eV": 1.28, "density_g_per_cm3": 2.01, "volume_Å3_per_atom": 23.2, "magnetic_order": "none", "dimensions_of_bonding": 3, "is_polar": false, "nearest_neighbours_Å": {"Si–Si": 2.32}, "neighbours": {"Si1": "4 Si at 2.32 Å [tetrahedron]", "Si2": "4 Si (2 at 2.39 and 2 at 2.46 Å) [tetrahedron, angles 107 to 120°]", "Si3": "4 Si (2 at 2.34 and 2 at 2.37 Å) [tetrahedron, angles 107 to 120°]", "Si4": "4 Si (2 at 2.36, 1 at 2.39 and 1 at 2.43 Å) [tetrahedron, angles 103 to 126°]", "Si5": "4 Si (1 at 2.32, 2 at 2.36 and 1 at 2.37 Å) [tetrahedron, angles 105 to 112°]"}}, "measured": ["Measured on Si (cubic, Fd-3m): band gap 1.12 eV (298 K).", "Measured on Si (diamond cubic, Fd-3m): band gap 1.12 eV (300 K, absorptance spectroscopy with Tauc analysis).", "Measured on Si (Fd-3m): cohesive energy 4.64 eV per atom (at 0 K).", "Measured on Si (diamond structure, Fd-3m): cohesive energy 4.63 eV per atom.", "Measured on Si (phase not stated): cohesive energy 108 kcal/mol (heat of atomisation).", "Measured on Si (cubic, Fd-3m): density 2300 kg/m³.", "Measured on Si (Fd-3m): density 2.3 g/cm³ (bulk).", "Measured on Si (diamond cubic, Fd-3m): density 2329 kg/m³ (298 K).", "Measured on Si (Fd-3m): smallest direct gap 3.4 eV (298 K, at Γ).", "Measured on Si (phase not stated): smallest direct gap 3.4 eV (4 K).", "Measured on Si (Fd-3m): smallest direct gap 3.48 eV.", "Measured on Si (Fd-3m): volume 20.02 Å³/atom (diffraction).", "Measured on Si (Fd-3m): volume 20.02 Å³/atom (300 K, diffraction)."], "structure": {"cell": {"a": 10.179, "c": 10.341}, "sites": [["Si", "4h", "1/3", "2/3", 0.3877], ["Si", "6j", 0.2421, 0, 0], ["Si", "6m", 0.1325, 0.265, 0.5], ["Si", "12n", 0.3805, 0, 0.1867], ["Si", "12o", 0.2094, 0.4188, 0.3121]], "relaxed_in": "r²SCAN", "before_relaxation": {"source": "a calculated one from the Alexandria database", "space_group": "P6/mmm", "cell": {"a": 10.21, "c": 10.389}, "sites": [["Si", "4h", "1/3", "2/3", 0.3878], ["Si", "6j", 0.2422, 0, 0], ["Si", "6m", 0.1325, 0.265, 0.5], ["Si", "12n", 0.3805, 0, 0.1867], ["Si", "12o", 0.2094, 0.4188, 0.3123]]}}, "notes_on_the_results": {"notes": ["Another structure of this formula, a measured one (COD 4104917) in space group Fd-3m, lies 111 meV per atom below the crystal. That structure has a formation energy of 0.000 eV per atom and 20.2 Å³ per atom, and is listed with 2 atoms in its primitive cell. On its own mesh of k-points, that structure's gap is 0.8 eV in r²SCAN (a full calculation, which looks between those k-points, may find it up to 1 eV narrower, or closed).", "No moments survive from a start with parallel spins.", "The band gap is indirect, from Γ to A. The least direct gap lies at a point near k = (0, 0, 0.42). Here k is in the reciprocal axes of the conventional cell."]}, "run_times": {"relaxation_and_ground_state": ["The learned potential PET-MAD, first guess at the structure, which DFT may not use (40 atoms): 13 s on 4 vCPUs (AMD EPYC).", "r²SCAN single point, 2 runs (40 atoms): 10 s (4×4×4 k-mesh) and 11 s (3×3×3 k-mesh, spin-polarised) on 16 vCPUs (AMD EPYC).", "r²SCAN relaxation (40 atoms, 3×3×3 k-mesh, 5 steps): 13 s on 16 vCPUs (AMD EPYC).", "r²SCAN single point with band energies, 3 runs (40 atoms, 3×3×3 k-mesh): from 9 s (bands at 11 k-points) to 13 s (bands at 18 k-points) on 16 vCPUs (AMD EPYC), summing to 31 s.", "Together these used 18 vCPU-minutes."]}}